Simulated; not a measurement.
{"formula": "Eu3S4", "space_group": "I-43d", "property": "relaxed structure and ground state", "method": {"name": "r²SCAN+rVV10", "program": "dft", "in_general": "The crystal is relaxed with density functional theory in a plane-wave PAW code, using r²SCAN+rVV10, with spin. That is r²SCAN, a meta-GGA functional, with the nonlocal rVV10 term for dispersion forces. DFT starts from a learned potential's guess (PET-MAD or PET-OMat) where that lies near the starting structure, and from the starting structure too where the guess goes far. A few collinear magnetic orders are tried wherever a moment survives, and the relaxation keeps the starting symmetry unless such an order lowers it. All this is at 0 K, for perfectly ordered crystals, without zero-point energy, spin–orbit coupling or a Hubbard U.", "caveats": ["r²SCAN can make the volume of a compound of divalent Eu 5% too small. It also binds trivalent Eu too weakly, by about 0.6 eV for each Eu atom beyond its usual error, in our test against measurement.", "The ground state's runs didn't search the filling of the open d or f shell, so a state of lower energy, perhaps with a gap, may have been missed."]}, "notes": ["r²SCAN can make the volume of a compound of divalent Eu 5% too small. It also binds trivalent Eu too weakly, by about 0.6 eV for each Eu atom beyond its usual error, in our test against measurement."], "values": {"volume_Å3_per_atom": 22.16, "density_g_per_cm3": 6.25, "formation_energy_eV_per_atom": -2.247, "cohesive_energy_eV_per_atom": 5.03, "band_gap_eV": 0.0, "magnetic_order": "ferromagnetic", "net_spin_moment_μB_per_formula_unit": 19.0, "largest_atomic_spin_moment_μB": 6.47}, "structure": {"cell": {"a": 8.529}, "sites": [["Eu", "12a", 0.375, 0, 0.25], ["S", "16c", 0.0729, 0.0729, 0.0729]], "relaxed_in": "r²SCAN+rVV10", "starting_structure": "a measured one from the Crystallography Open Database", "before_relaxation": {"space_group": "I-43d", "cell": {"a": 8.527}, "sites": [["Eu", "12a", 0.375, 0, 0.25], ["S", "16c", 0.0721, 0.0721, 0.0721]]}}, "measured": ["Measured at an unlisted temperature: a = 8.527 Å (Palazzi and Jaulmes, Materials Research Bulletin 13, 1153, 1978; COD 1525042). The relaxed volume is 0.1% larger. In the measured cell, the relaxed fractional coordinates put every atom within 0.02 Å of its measured place."], "notes_on_the_results": {"notes": ["Relaxed Eu₃S₄: space group I-43d, 14 atoms in the primitive cell, 22.16 Å³ per atom, 6.25 g/cm³", "Neighbours: Eu has 8 S (4 at 2.86 and 4 at 3.05 Å). S has 6 Eu (3 at 2.86 and 3 at 3.05 Å). The shortest Eu–Eu distance is 3.99 Å.", "Formation energy: −2.247 eV per atom, from distorted bcc Eu (space group Cmme, antiferromagnetic in r²SCAN+rVV10) and orthorhombic S₈ (space group Fddd).", "Magnetism: ferromagnetic, with a net moment of 19.00 μB per formula unit (μ₀M = 1.428 T). The pairs that S bridges at over 140° are Eu–S–Eu at 5.84 Å (162°). The moments within atomic spheres, whose radii are about 0.4 of each atom's shortest bond and so grow with it, are Eu 6.47, S −0.18 μB.", "This is the lowest state found from 13 collinear starts. On the structure relaxed from parallel spins, rougher runs with fewer k-points give the states these energies in meV per Eu, by the share of Eu–Eu pairs that are opposed: parallel, 0; half at 3.99 Å, half at 4.77 Å and half at 5.84 Å, +26; half at 3.99 Å, all at 4.77 Å and half at 5.84 Å, +27; 2/3 at 3.99 Å, half at 4.77 Å and 1/3 at 5.84 Å, +28. With each relaxed and with the full k-points, the best other state lies 25 meV per Eu higher. The list leaves out further states, from +35 up.", "Band gap (r²SCAN+rVV10): none, as the valence and conduction bands overlap, by at least 0.14 eV. The density of states at the Fermi level, averaged over about 0.1 eV, is 1.49 per eV per atom. Its spin polarisation is 100%, in favour of the majority spin. It is a half-metal: the minority spin has a gap of 3.25 eV, with the Fermi level 0.56 eV above the gap's lower edge. But r²SCAN puts europium's filled 4f states too high, which often closes a gap, and makes what is said of the two spins unreliable. The electrons here nearly fill whole bands, so the real crystal may well be a semiconductor."], "on_the_method": {"caveats": ["The density of states at the Fermi level, averaged over about 0.1 eV, is 1.49 per eV per atom. Its spin polarisation is 100%, in favour of the majority spin. It is a half-metal: the minority spin has a gap of 3.25 eV, with the Fermi level 0.56 eV above the gap's lower edge. But r²SCAN puts europium's filled 4f states too high, which often closes a gap, and makes what is said of the two spins unreliable."]}}, "run_times": {"this_calculation": ["r²SCAN+rVV10 single point, 7 runs (14 atoms, spin-polarised): from 33 s (3×3×3 k-mesh) to 64 s (108 k-points, light settings) on 4 vCPUs (AMD EPYC), summing to 5.5 min.", "r²SCAN+rVV10 single point, 2 runs (14 atoms, spin-polarised): 26 s (5×5×5 k-mesh, light settings) and 28 s (7×7×7 k-mesh) on 16 vCPUs (AMD EPYC).", "r²SCAN+rVV10 relaxation (14 atoms, 5×5×5 k-mesh, spin-polarised, 4 steps): 53 s on 16 vCPUs (AMD EPYC).", "r²SCAN+rVV10 single point, 8 runs (spin-polarised): from 8 s (14 atoms, 32 k-points, light settings) to 69 s (28 atoms, 128 k-points) on 16 vCPUs (AMD EPYC), summing to 3.1 min.", "r²SCAN+rVV10 single point, 2 runs (14 atoms, 32 k-points, spin-polarised, light settings): 12 to 13 s each on 4 vCPUs (AMD EPYC).", "r²SCAN+rVV10 relaxation (28 atoms, 128 k-points, spin-polarised, 4 steps): 2.3 min on 16 vCPUs (AMD EPYC).", "r²SCAN+rVV10 single point with band energies, 3 runs (14 atoms, 7×7×7 k-mesh, spin-polarised): from 46 s to 59 s (both of those: bands at 47 k-points) on 16 vCPUs (AMD EPYC), summing to 2.7 min.", "Together these used 3.0 vCPU-hours."]}}